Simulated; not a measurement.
{"formula": "Pa3PuN7", "space_group": "Cmcm", "property": "band gap", "method": {"name": "HSE06, without phonons or spin–orbit coupling", "program": "dft", "known_error": "We have no test on such magnets, and in our tests on four magnetic dioxides of actinides HSE06 missed the measured gap by 0.3 eV on average."}, "notes": ["Whether the gap is direct is judged in the zone of the magnetic cell, which is twice as large as the crystal's primitive cell and folds its bands.", "Spin–orbit coupling, which is left out, splits a partly filled f shell, and may change this gap markedly.", "The remaining notes are on the crystal's structure and ground state.", "Few compounds of Pa have been made, so a missing competing phase is likelier than usual.", "A partly filled 5f shell has several states in r²SCAN, and a calculation can end in one that is up to 0.1 eV per atom above the lowest, with another gap and another ranking of the magnetic orders.", "r²SCAN puts the filled 5f levels of plutonium too high and the empty ones too low, so the real gap may be much wider than r²SCAN's.", "r²SCAN can choose the wrong magnetic order, or give one to a crystal that really has none."], "caution": "The crystal's structure or ground state is in some doubt; see the notes after the results.", "values": {"band_gap_eV": 1.7, "gap_type": "direct", "least_direct_gap_eV": 1.7, "band_gap_with_spin_orbit_eV": null}, "structure": {"cell": {"a": 7.571, "b": 10.735, "c": 7.608}, "sites": [["Pa", "4a", 0, 0, 0], ["Pa", "8g", 0.2341, 0.2618, 0.25], ["Pu", "4b", 0, 0.5, 0], ["N", "4c", 0, 0.1345, 0.25], ["N", "4c", 0, 0.4054, 0.25], ["N", "4c", 0, 0.8711, 0.25], ["N", "16h", 0.2194, 0.3758, 0.5241]], "relaxed_in": "r²SCAN", "starting_structure": "a calculated one from the Alexandria database"}, "ground_state": {"method": "r²SCAN", "program": "dft", "energy_above_hull_meV_per_atom": 36, "band_gap_eV": 0.54, "band_gap_with_spin_orbit_eV": 0.5, "magnetic_order": "antiferromagnetic"}, "notes_on_the_results": {"notes": ["HSE06 with spin–orbit coupling isn't set up here for magnets. The change that the coupling makes in r²SCAN would leave a gap of 1.66 eV, but what it does to this partly filled shell there needn't hold in HSE06.", "The remaining notes are on the crystal's structure and ground state.", "The ground state's moments on plutonium are the spins alone, without the orbital moments that spin–orbit coupling brings. The real moments on plutonium, and their order, may be quite different, or they may vanish.", "In its magnetic order, a distortion strains the crystal by up to 0.7% and shifts atoms by up to 0.07 Å, which is averaged out in the structure that is given.", "The ground state's band edges weren't searched for again with spin–orbit coupling, so its gap with that may be too wide."]}, "run_times": {"this_property": ["HSE06 single point with band energies, 2 runs (44 atoms, 18 k-points, bands at 8 k-points, spin-polarised): 26 to 53 min each on 32 vCPUs (Intel Xeon).", "PBEsol+U single point, 2 runs (44 atoms, 4 k-points, spin-polarised): 94 s to 1.7 min each on 4 vCPUs (Intel Xeon).", "PBEsol+U search for the lowest filling of the orbitals (44 atoms, 4 k-points, spin-polarised, light settings): 6.2 min on 16 vCPUs (Intel Xeon).", "Together these used 44 vCPU-hours."]}}